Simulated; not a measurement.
{"formula": "BeO", "space_group": "P6_3mc", "property": "relaxed structure and ground state", "method": {"name": "revPBE+D3", "program": "dft", "in_general": "The crystal is relaxed with density functional theory in a plane-wave PAW code, using revPBE+D3, with spin. That is revPBE, a GGA functional, with the D3(BJ) correction for dispersion forces. DFT starts from a learned potential's guess (PET-MAD or PET-OMat) where that lies near the starting structure, and from the starting structure too where the guess goes far. A few collinear magnetic orders are tried wherever a moment survives, and the relaxation keeps the starting symmetry unless such an order lowers it. All this is at 0 K, for perfectly ordered crystals, without zero-point energy, spin–orbit coupling or a Hubbard U."}, "structure": {"cell": {"a": 2.685, "c": 4.361}, "sites": [["Be", "2b", "1/3", "2/3", 0], ["O", "2b", "1/3", "2/3", 0.3776]], "relaxed_in": "revPBE+D3", "starting_structure": "a measured one from the Crystallography Open Database", "before_relaxation": {"space_group": "P6_3mc", "cell": {"a": 2.698, "c": 4.38}, "sites": [["Be", "2b", "1/3", "2/3", 0], ["O", "2b", "1/3", "2/3", 0.378]]}}, "values": {"volume_Å3_per_atom": 6.81, "density_g_per_cm3": 3.05, "formation_energy_eV_per_atom": -2.647, "band_gap_eV": 7.83, "least_direct_gap_eV": 7.83, "magnetic_order": "none"}, "measured": ["Measured at an unlisted temperature: a = 2.698 Å and c = 4.380 Å (Wyckoff, Crystal Structures, volume 1, 1963; COD 9008861). The relaxed volume is 1.4% smaller. In the measured cell, the relaxed fractional coordinates put every atom within 0.01 Å of its measured place."], "notes_on_the_results": {"notes": ["Relaxed BeO: space group P6_3mc, 4 atoms in the primitive cell, 6.81 Å³ per atom, 3.05 g/cm³", "Neighbours: Be has 4 O (3 at 1.64 and 1 at 1.65 Å) [BeO₄ tetrahedron]. O has 4 Be (3 at 1.64 and 1 at 1.65 Å). The shortest Be–Be distance is 2.68 Å.", "Formation energy: −2.647 eV per atom, from hcp Be (space group P6_3/mmc) and O₂ molecules.", "Magnetism: no moments survive from a start with parallel spins.", "Band gap (revPBE+D3): 7.83 eV, direct, at Γ."]}, "run_times": {"this_calculation": ["revPBE+D3 single point, 2 runs (4 atoms): 1 s (1,764 k-points) and 4 s (486 k-points, spin-polarised) on 4 vCPUs (Intel Xeon).", "revPBE+D3 relaxation (4 atoms, 486 k-points, 4 steps): 2 s on 4 vCPUs (Intel Xeon).", "revPBE+D3 single point with band energies, 2 runs (4 atoms, 486 k-points): 1 s (bands at 174 k-points) and 1 s (bands at 3 k-points) on 4 vCPUs (Intel Xeon).", "s-dftd3, D3 dispersion energies at several volumes (4 atoms): 1 s on 4 vCPUs (AMD EPYC).", "Together these used 40 vCPU-seconds."]}}